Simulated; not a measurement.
{"formula": "Ca2Pt2Al3Sn", "space_group": "Cm", "property": "electric field gradients and quadrupole couplings", "method": {"name": "r²SCAN", "program": "dft", "known_error": "These runs use's own PAW data, which differ from the ground state's."}, "notes": ["The gradients are for atoms at rest. Vzz is the tensor's principal value of largest size. A coupling is the size of eQVzz/h, for the isotope's tabulated quadrupole moment Q (Stone, IAEA, INDC(NDS)-0833, 2021). A site's number counts its element's sites in the structure's order.", "Spin–orbit coupling is left out, which can move the gradients at and beside Pt and Sn. In our tests it moved some heavy elements' by next to nothing, and Bi's in Bi₂Se₃ by over half."], "caution": "Some of these results are doubtful; see the notes after them.", "structure": {"cell": {"a": 10.622, "b": 4.247, "c": 7.251, "beta": 90.31}, "sites": [["Ca", "2a", 0, 0, 0], ["Ca", "2a", 0.1242, 0, 0.4796], ["Pt", "2a", 0.2715, 0, 0.9847], ["Pt", "2a", 0.8404, 0, 0.4724], ["Al", "2a", 0.3941, 0, 0.2875], ["Al", "2a", 0.7199, 0, 0.1731], ["Al", "2a", 0.7239, 0, 0.7876], ["Sn", "2a", 0.425, 0, 0.6852]], "relaxed_in": "r²SCAN", "starting_structure": "a calculated one from the Open Quantum Materials Database"}, "values": {"sites": {"Ca1": {"Vzz_1e21_V_per_m2": -3.68, "asymmetry": 0.64, "isotope": "43Ca", "quadrupole_coupling_size_MHz": 3.63, "highest_NQR_line_MHz": 0.744}, "Ca2": {"Vzz_1e21_V_per_m2": 3.44, "asymmetry": 0.78, "isotope": "43Ca", "quadrupole_coupling_size_MHz": 3.39, "highest_NQR_line_MHz": 0.68}, "Pt1": {"Vzz_1e21_V_per_m2": -9.72, "asymmetry": 0.93, "Vzz_axis": "along b"}, "Pt2": {"Vzz_1e21_V_per_m2": -7.52, "asymmetry": 0.53, "Vzz_axis": "along b"}, "Al1": {"Vzz_1e21_V_per_m2": 2.44, "asymmetry": 0.24, "isotope": "27Al", "quadrupole_coupling_size_MHz": 8.66, "highest_NQR_line_MHz": 2.57}, "Al2": {"Vzz_1e21_V_per_m2": 2.69, "asymmetry": 0.31, "isotope": "27Al", "quadrupole_coupling_size_MHz": 9.55, "highest_NQR_line_MHz": 2.81}, "Al3": {"Vzz_1e21_V_per_m2": 3.34, "asymmetry": 0.28, "isotope": "27Al", "quadrupole_coupling_size_MHz": 11.8, "highest_NQR_line_MHz": 3.5}, "Sn": {"Vzz_1e21_V_per_m2": 9.58, "asymmetry": 0.12}}}, "ground_state": {"method": "r²SCAN", "program": "dft", "energy_above_hull_meV_per_atom": 60, "magnetic_order": "none"}, "notes_on_the_results": {"notes": ["By Löwdin's projections in the DFT code, Pt1's d orbitals hold 9.05 electrons, and dxy + dx²−y² − (dxz + dyz)/2 − dz² is +0.01, with z along the axis of Vzz; Pt2's d orbitals hold 9.05 electrons, and dxy + dx²−y² − (dxz + dyz)/2 − dz² is 0.00, with z along the axis of Vzz. These counts move charge from anions to cations, so they compare only between sites with like neighbours, and to about 0.03 electron. A positive imbalance makes Vzz more positive, but uneven p orbitals, which aren't counted, often outweigh it.", "The gradient at Pt1 and Pt2 is what is left of large parts that cancel.", "At Ca1, Ca2, Al1, Al2, Al3 and Sn, a coarser mesh of k-points may change the gradient by up to a quarter, or by 0.04 × 10²¹ V/m² where it is small.", "We haven't compared a gradient at Pt1 and Pt2 with measurement, so the known error doesn't cover it.", "Where the asymmetry is near 1, Vzz's sign and axis say little."]}, "run_times": {"this_property": ["r²SCAN single point with electric field gradients (8 atoms, 2,520 k-points): 4.4 min on 4 vCPUs (Intel Xeon).", "r²SCAN single point with electric field gradients on a coarser k-mesh as a check (8 atoms, 1,296 k-points): 2.8 min on 4 vCPUs (Intel Xeon).", "r²SCAN single point (8 atoms, 540 k-points): 12 s on 16 vCPUs (AMD EPYC).", "Together these used 32 vCPU-minutes."]}}